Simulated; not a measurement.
{"formula": "YMnIrSi2", "space_group": "I-4m2", "property": "plasma frequency and Fermi velocity", "method": {"name": "r²SCAN", "program": "The DFT code and BoltzTraP2 26.3.1", "known_error": "In our tests on 28 metals, its plasma frequencies missed the measured ones by 13% in the median and were mostly too high, most of all in the magnets Fe and FeSn, at 1.7 and 2.6 times the measured."}, "notes": ["BoltzTraP2 interpolated the bands from 404 irreducible k-points. The sums over the Fermi surface are at 300 K, without spin–orbit coupling, averaged over magnetic domains. The plasma frequency is Drude's, unscreened. All electrons are taken to have one mean free path λ, which isn't calculated. Correlations that make electrons heavier are left out.", "These are the figures of the magnetic order that is given, and can change much with that order.", "The remaining notes are on the crystal's structure and ground state.", "r²SCAN can give a metal moments that are too large, or that the real one lacks, and can choose the wrong order."], "structure": {"cell": {"a": 3.969, "c": 10.363}, "sites": [["Y", "2a", 0, 0, 0], ["Mn", "2c", 0, 0.5, 0.25], ["Ir", "2d", 0, 0.5, 0.75], ["Si", "4e", 0, 0, 0.3844]], "relaxed_in": "r²SCAN", "starting_structure": "a calculated one from the Open Quantum Materials Database"}, "values": {"plasma_frequency_eV": 2.44, "rms_fermi_velocity_1e5_m_per_s": 3.45, "resistivity_times_mean_free_path_1e-16_ohm_m2": 30.9, "lowest_plasma_frequency_eV": 2.4, "highest_plasma_frequency_eV": 2.47, "resistivity_times_mean_free_path_along_best_axis_1e-16_ohm_m2": 29.9, "resistivity_times_mean_free_path_along_worst_axis_1e-16_ohm_m2": 31.5}, "ground_state": {"method": "r²SCAN", "program": "dft", "energy_above_hull_meV_per_atom": 0, "magnetic_order": "antiferromagnetic"}, "notes_on_the_results": {"notes": ["The plasma frequency is 2.47 eV in the ab plane and 2.40 along c, with a root mean square of 2.44. On their own k-mesh, these sums have 0.31 states per eV and atom at the Fermi level.", "The resistivity times λ is 31.5 × 10⁻¹⁶ Ω m² in the ab plane and 29.9 along c, with a harmonic mean of 30.9."]}, "run_times": {"this_property": ["r²SCAN single point with band energies, 3 runs (10 atoms, 675 k-points, spin-polarised): from 29 s (bands at 134 k-points) to 47 s (bands at 320 k-points) on 16 vCPUs (AMD EPYC), summing to 1.9 min.", "BoltzTraP2, band interpolation and Boltzmann transport, 2 runs (10 atoms, 10 bands): 4 s (134 irreducible k-points) and 6 s (404 irreducible k-points) on 4 vCPUs (AMD EPYC).", "Together these used 32 vCPU-minutes."]}}